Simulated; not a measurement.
{"formula": "BiGa2AlS6", "space_group": "C2/c", "property": "electric field gradients and quadrupole couplings", "method": {"name": "r²SCAN", "program": "dft", "known_error": "In our tests on 74 crystals, 83 quadrupole couplings of various elements lay typically 10% from the measured ones, and within 25% four times in five, though small ones can be far off."}, "notes": ["The gradients are for atoms at rest. Vzz is the tensor's principal value of largest size. A coupling is the size of eQVzz/h, for the isotope's tabulated quadrupole moment Q (Stone, IAEA, INDC(NDS)-0833, 2021, and for Bi arXiv:2503.19488). A site's number counts its element's sites in the structure's order. The gradients are calculated with harder PAW data than usual, which can change the gradients at elements other than Bi by about a tenth.", "Spin–orbit coupling is left out, which can move the gradients at and beside Bi. In our tests it moved some heavy elements' by next to nothing, and Bi's in Bi₂Se₃ by over half.", "The remaining notes are on the crystal's structure and ground state.", "Without spin–orbit coupling, the gap in r²SCAN of a compound of Pb, Bi or Po can be far wider than the real one, as it is in PbTe and Bi₂Te₃.", "With spin–orbit coupling a gap in r²SCAN is usually too narrow, so it needn't be nearer the real one than the gap without."], "caution": "Some of these results are doubtful; see the notes after them.", "structure": {"cell": {"a": 12.524, "b": 11.605, "c": 6.916, "beta": 111.25}, "sites": [["Bi", "4e", 0, 0.1234, 0.25], ["Ga", "8f", 0.174, 0.4332, 0.2008], ["Al", "4e", 0, 0.7997, 0.25], ["S", "8f", 0.118, 0.0722, 0.668], ["S", "8f", 0.1269, 0.2529, 0.059], ["S", "8f", 0.1342, 0.4145, 0.492]], "relaxed_in": "r²SCAN", "starting_structure": "a calculated one from the Alexandria database"}, "values": {"sites": {"Bi": {"Vzz_1e21_V_per_m2": -10.0, "asymmetry": 0.15, "Vzz_axis": "along c", "isotope": "209Bi", "quadrupole_coupling_size_MHz": 102, "highest_NQR_line_MHz": 17.0}, "Ga": {"Vzz_1e21_V_per_m2": -9.11, "asymmetry": 0.87, "isotope": "69Ga", "quadrupole_coupling_size_MHz": 37.7, "highest_NQR_line_MHz": 21.1}, "Al": {"Vzz_1e21_V_per_m2": -3.05, "asymmetry": 0.2, "isotope": "27Al", "quadrupole_coupling_size_MHz": 10.8, "highest_NQR_line_MHz": 3.21}, "S1": {"Vzz_1e21_V_per_m2": -3.74, "asymmetry": 0.89, "isotope": "33S", "quadrupole_coupling_size_MHz": 6.28, "highest_NQR_line_MHz": 3.53}, "S2": {"Vzz_1e21_V_per_m2": -8.76, "asymmetry": 0.63, "isotope": "33S", "quadrupole_coupling_size_MHz": 14.7, "highest_NQR_line_MHz": 7.82}, "S3": {"Vzz_1e21_V_per_m2": -14.1, "asymmetry": 0.72, "isotope": "33S", "quadrupole_coupling_size_MHz": 23.7, "highest_NQR_line_MHz": 12.8}}}, "ground_state": {"method": "r²SCAN", "program": "dft", "energy_above_hull_meV_per_atom": 107, "magnetic_order": "none"}, "notes_on_the_results": {"notes": ["By Löwdin's projections, Bi's p orbital along the axis of Vzz holds 0.69 electrons, and the two across it 0.67 each on average. These counts move charge from anions to cations, so they compare only between sites with like neighbours, and to about 0.03 electron. In our tests an imbalance of under 0.2 electron followed the gradient poorly.", "Where the asymmetry is near 1, Vzz's sign and axis say little."]}, "run_times": {"this_property": ["r²SCAN single point with electric field gradients (20 atoms, 90 k-points, 800 eV cutoff): 31 s on 16 vCPUs (AMD EPYC).", "r²SCAN single point (20 atoms, 90 k-points): 13 s on 16 vCPUs (AMD EPYC).", "Together these used 12 vCPU-minutes."]}}